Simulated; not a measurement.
{"material": "amorphous Si₅₀La₂₁B₁₉P₁₀ oxide", "nominal_atomic_percent": {"B": 6.67, "La": 7.37, "O": 64.91, "P": 3.51, "Si": 17.54}, "how_its_cells_were_made": "The learned potential PET-MAD-S 1.6 cooled 6 melts of about 102 atoms (starting temperature 4100 to 4500 K) at 110 to 120 K/ps, with its pressure corrected to DFT's, to 45% of their starting temperature, and then to 300 K in a few ps. VASP, in r²SCAN+rVV10 without spin, then relaxed each glass's atoms and volume at 0 K. Springs kept the hot anions from pairing. So fast a quench leaves more disorder than a real glass has, and the composition may really crystallise or unmix.", "caution": "Some of these results are doubtful; see the notes after them.", "cell": "Number 2 of 6. One cell's values scatter about the glass's.", "atoms_in_the_cell": {"B": 7, "La": 7, "O": 67, "P": 4, "Si": 18}, "structure": {"method": "A learned potential's quench, last relaxed in r²SCAN+rVV10 by our DFT code.", "cubic_cell_side_angstrom": 11.55, "positions_angstrom": {"B": [[1.42, 2.93, 2.05], [4.14, 5.31, 7.07], [8.82, 0.51, 9.21], [7.45, 5.36, 1.62], [0.38, 1.8, 9.51], [10.57, 9.97, 6.52], [4.23, 2.46, 4.37]], "La": [[7.92, 0.11, 5.55], [2.56, 10.09, 2.32], [4.69, 4.05, 1.59], [3.7, 8.63, 10.29], [9.4, 3.18, 2.33], [6.15, 1.15, 8.62], [8.06, 10.78, 0.42]], "O": [[8.82, 6.78, 4.87], [3.05, 8.06, 3.49], [2.58, 4.22, 9.39], [0.73, 3.49, 6.1], [3.55, 10.8, 6.64], [0.27, 2.9, 2.59], [10.07, 0.11, 9.7], [10.72, 9.73, 7.88], [8.19, 6.92, 10.39], [2.54, 2.92, 1.5], [9.7, 6.16, 7.21], [7.85, 0.79, 10.17], [0.41, 10.0, 10.26], [0.62, 5.56, 8.22], [0.59, 5.09, 10.79], [10.24, 7.81, 2.99], [5.56, 7.46, 10.34], [7.22, 8.73, 0.44], [5.11, 2.98, 3.55], [2.67, 10.59, 11.47], [7.9, 4.67, 6.02], [10.25, 7.61, 0.43], [10.6, 7.2, 9.4], [6.01, 11.54, 1.12], [0.53, 0.11, 0.88], [0.21, 10.22, 5.84], [8.52, 0.5, 7.92], [4.5, 2.73, 8.8], [6.67, 6.1, 0.78], [7.26, 2.41, 6.73], [2.55, 1.81, 6.8], [8.6, 2.62, 4.66], [11.11, 1.19, 5.64], [4.73, 4.31, 10.73], [7.13, 7.02, 6.91], [5.38, 9.74, 2.81], [4.19, 0.29, 2.78], [4.77, 10.68, 9.0], [5.28, 7.14, 2.82], [10.01, 4.61, 9.35], [4.47, 1.33, 5.19], [9.6, 0.89, 1.76], [6.14, 11.0, 6.84], [11.37, 2.6, 10.45], [1.29, 0.85, 9.92], [2.39, 6.88, 9.76], [3.69, 8.18, 1.13], [3.3, 5.86, 2.12], [11.5, 11.33, 3.39], [4.66, 5.19, 8.35], [7.21, 4.05, 1.78], [10.13, 9.99, 1.55], [6.74, 0.13, 3.5], [9.73, 3.14, 6.79], [5.85, 8.37, 5.06], [0.08, 1.93, 8.17], [9.4, 9.31, 10.16], [2.01, 0.2, 4.78], [4.94, 8.6, 7.44], [8.46, 5.92, 2.43], [9.92, 4.16, 0.43], [2.95, 3.06, 4.56], [3.12, 4.52, 6.68], [0.84, 8.75, 1.7], [4.67, 6.26, 6.25], [7.64, 8.37, 3.17], [9.4, 10.01, 5.88]], "P": [[4.14, 4.08, 9.38], [5.59, 11.33, 2.57], [8.34, 3.19, 6.04], [3.72, 7.28, 2.38]], "Si": [[6.84, 7.35, 11.26], [8.39, 6.22, 6.3], [11.22, 2.43, 6.71], [1.27, 11.2, 11.01], [10.83, 4.12, 10.69], [8.79, 7.23, 3.34], [10.6, 5.86, 8.5], [1.58, 5.54, 9.58], [5.66, 7.54, 6.44], [3.18, 0.62, 5.87], [0.41, 11.53, 4.94], [10.86, 8.48, 1.65], [4.86, 10.24, 7.46], [6.05, 8.41, 3.46], [10.59, 10.15, 9.4], [2.34, 3.27, 6.05], [10.84, 11.44, 1.9], [9.57, 7.71, 10.53]]}}, "density": {"method": "The volume that VASP's r²SCAN+rVV10 gave after the learned potential's quench.", "known_error": "It was 4% from the measured density (root mean square) in 45 oxide glasses and dense films.", "g_per_cm3": 2.96}, "thermal_conductivity": {"method": "Calculated by the harmonic theory of Allen and Feldman, in r²SCAN+rVV10 without spin, by our plane-wave PAW DFT code. That relaxed the cell's atoms again at its volume, to 0.003 eV/Å, and found its force constants by perturbation theory, at 500 eV and Γ. They were interpolated to 4×4×4 wavevectors, with the long-ranged forces of the Born charges. A mode's diffusivity sums its couplings to the others by the heat flux, and we gave that sum's delta function a Gaussian's standard deviation of 1.4 meV, which is four spacings of the lower half of the modes. The modes have Bose–Einstein statistics, and the structure is frozen at every temperature. Anharmonicity, the long free paths of sound waves, any electrons' heat and a film's interfaces are left out.", "known_error": "It usually reads low, and it failed its check on films. For about 55 bulk oxide glasses at room temperature, it gave a median 0.8 of the measured value, and 0.65 to 1.1 for eight in ten. About a quarter of those were measured as diffusivities, which we multiplied by our own heat capacities. For 19 oxide and nitride films the median was 0.8 too, but that range was 0.5 to 1.6, and it predicted the changes between one laboratory's films no better than assuming none. In–Zn and In–Ga–Zn oxides read 0.45 to 0.75, and no oxide of Hf or Zr could be checked. Other temperatures are nearly unchecked, and the cold values can be much lower still, as Si₃N₄'s was at 100 K.", "at_300_k_w_per_m_k": 0.555, "along_x_y_and_z_at_300_k_w_per_m_k": [0.538, 0.491, 0.636], "by_temperature_w_per_m_k": {"100 K": 0.316, "150 K": 0.408, "200 K": 0.472, "250 K": 0.519, "300 K": 0.555, "400 K": 0.606, "500 K": 0.64, "600 K": 0.663}}, "dielectric_response": {"method": "Perturbation theory in r²SCAN+rVV10 by our DFT code, on a shifted 2×2×2 mesh, with the ions' part from the harmonic modes at Γ. One soft mode can dominate that part in a cell.", "known_error": "These weren't themselves checked against measurements. In 356 oxide cells both constants were a median 2% above those of a method in VASP, whose static constant erred by about 25% against measured oxides. That one was 1.6 to 1.8 times too high for five of nine films with much La or Zr, and only 0.4 to 0.6 of the four highest measured constants, those of Nb₂O₅, SrTa₂O₆, LaLuO₃ and a bismuth borate.", "electronic_dielectric_constant": 2.46, "static_dielectric_constant": 6.5, "mean_born_charges_e": {"B": 2.16, "La": 3.86, "O": -1.72, "P": 3.58, "Si": 3.27}}, "notes_on_the_results": {"caution": ["In this cell, as last relaxed in r²SCAN+rVV10 by our DFT code, boron has only two neighbours within 2 Å at 1 of 7 sites. The learned potential's fast quench often leaves such atoms, which a real glass needn't have. In r²SCAN+rVV10, cells with them typically have a harmonic mode at 1,800 to 2,100 cm⁻¹, which cells without them lack."]}, "run_times": ["r²SCAN+rVV10 relaxation, perturbation theory with a field and Allen–Feldman sums in our DFT code (103 atoms): 552 s on 16 vCPUs (AMD EPYC)."]}